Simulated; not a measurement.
{"material": "amorphous Si₁₁S₅₀Te₃₉", "nominal_atomic_percent": {"S": 50.0, "Si": 11.0, "Te": 39.0}, "how_its_cells_were_made": "A learned potential (a NEP) cooled 6 melts of about 100 atoms (starting temperature 1200 K) at 0.7 K/ps, under 0.3 GPa, and another, PET-MAD, annealed them. VASP, in r²SCAN+rVV10 without spin, then relaxed each glass's atoms and volume at 0 K. The melts were cooled under a load, which was chosen to bring six trial glasses near their measured densities. So fast a quench leaves more disorder than a real glass has, and the composition may really crystallise or unmix.", "cell": "Number 4 of 5. One cell's values scatter about the glass's.", "atoms_in_the_cell": {"S": 50, "Si": 11, "Te": 39}, "structure": {"method": "A learned potential's quench, last relaxed in r²SCAN+rVV10 by our DFT code.", "cubic_cell_side_angstrom": 14.529, "positions_angstrom": {"S": [[12.48, 6.1, 0.87], [3.35, 8.72, 4.55], [7.0, 7.65, 0.02], [1.37, 1.21, 10.16], [14.4, 13.97, 12.73], [13.12, 12.81, 9.32], [6.35, 4.54, 12.95], [8.51, 7.02, 1.27], [5.38, 7.37, 11.46], [1.01, 8.19, 9.56], [6.36, 3.13, 11.55], [12.16, 7.27, 10.1], [3.59, 13.55, 8.58], [9.38, 14.23, 1.89], [3.6, 5.6, 8.73], [10.13, 2.54, 11.08], [10.65, 6.57, 3.99], [8.8, 2.13, 14.13], [14.23, 7.14, 12.7], [4.71, 5.26, 5.45], [13.75, 5.33, 4.15], [4.34, 4.75, 13.54], [8.18, 4.17, 8.49], [6.07, 13.5, 6.21], [10.89, 3.74, 6.24], [6.35, 0.19, 9.98], [0.4, 13.34, 0.04], [10.18, 10.42, 8.33], [10.97, 3.6, 2.74], [5.34, 1.84, 4.39], [1.26, 6.35, 6.62], [7.14, 7.1, 10.43], [0.62, 12.28, 9.56], [8.51, 1.22, 6.31], [8.01, 4.4, 4.87], [8.24, 0.9, 2.97], [11.14, 11.03, 12.6], [12.25, 12.26, 3.36], [12.94, 1.76, 8.74], [4.21, 8.62, 10.31], [13.12, 14.1, 3.11], [2.47, 3.09, 6.31], [3.29, 2.03, 10.12], [9.65, 5.55, 8.83], [3.54, 13.78, 12.12], [12.91, 8.42, 7.03], [5.65, 2.45, 7.55], [0.38, 5.01, 9.91], [11.69, 13.93, 6.46], [0.63, 14.43, 6.92]], "Si": [[4.55, 3.14, 5.85], [12.1, 5.48, 2.79], [8.82, 3.32, 6.57], [4.28, 0.14, 10.33], [14.16, 6.91, 10.59], [2.98, 5.13, 6.72], [13.25, 14.38, 7.85], [1.57, 14.05, 8.82], [10.08, 4.58, 4.43], [6.38, 1.0, 6.12], [1.59, 6.32, 8.74]], "Te": [[11.94, 1.05, 4.7], [13.05, 2.99, 13.78], [1.3, 5.45, 2.87], [3.47, 12.65, 4.72], [1.66, 0.78, 1.12], [12.4, 8.73, 0.79], [7.54, 0.97, 12.19], [7.27, 2.62, 1.33], [12.23, 0.52, 12.68], [2.57, 10.31, 6.14], [5.71, 13.55, 13.63], [9.03, 8.1, 11.59], [6.99, 11.34, 12.01], [14.15, 11.38, 4.8], [11.67, 11.63, 0.41], [9.52, 12.5, 11.59], [8.62, 11.86, 7.11], [1.98, 7.59, 13.45], [7.94, 12.49, 0.86], [4.31, 11.4, 0.95], [1.91, 11.79, 2.54], [9.24, 10.43, 4.14], [4.45, 5.01, 1.4], [1.82, 8.16, 2.65], [9.89, 5.9, 12.89], [9.75, 9.34, 1.28], [3.9, 10.81, 11.28], [1.2, 2.55, 13.6], [10.55, 1.36, 9.05], [10.49, 8.39, 7.11], [1.84, 10.3, 13.23], [4.62, 1.37, 0.84], [13.56, 8.72, 4.74], [4.89, 7.79, 1.27], [6.42, 10.52, 8.09], [11.29, 4.82, 10.63], [7.1, 8.06, 7.08], [5.92, 12.43, 3.04], [6.99, 8.92, 4.46]]}}, "density": {"method": "The volume that VASP's r²SCAN+rVV10 gave after the learned potential's quench.", "known_error": "It was about 4% under the measured density in 32 chalcogenide glasses and films.", "g_per_cm3": 3.73}, "thermal_conductivity": {"method": "Calculated by the harmonic theory of Allen and Feldman, in r²SCAN+rVV10 without spin, by our plane-wave PAW DFT code. That relaxed the cell's atoms again at its volume, to 0.003 eV/Å, and found its force constants by perturbation theory, at 300 eV and Γ. They were interpolated to 4×4×4 wavevectors, with the long-ranged forces of the Born charges. A mode's diffusivity sums its couplings to the others by the heat flux, and we gave that sum's delta function a Gaussian's standard deviation of 0.47 meV, which is four spacings of the lower half of the modes. The modes have Bose–Einstein statistics, and the structure is frozen at every temperature. Anharmonicity, the long free paths of sound waves, any electrons' heat and a film's interfaces are left out.", "known_error": "It usually reads low, and it failed its check on changes. For about 35 chalcogenide glasses and films at room temperature, it gave a median of about 0.75 of the measured value, and 0.6 to 1.15 for eight in ten. Most bulk selenides read about 0.7, as did Ge₂Sb₂Te₅, the best-measured film, while one laboratory's films and two Te-rich glasses mostly read high. It followed the changes among bulk Ge–Ga–Se glasses, but among like tellurides it did worse than assuming none. Other temperatures are unchecked, and many such glasses soften or crystallise below 600 K.", "at_300_k_w_per_m_k": 0.123, "along_x_y_and_z_at_300_k_w_per_m_k": [0.15, 0.107, 0.112], "by_temperature_w_per_m_k": {"100 K": 0.111, "150 K": 0.117, "200 K": 0.12, "250 K": 0.122, "300 K": 0.123, "400 K": 0.124, "500 K": 0.124, "600 K": 0.125}}, "dielectric_response": {"method": "Perturbation theory in r²SCAN+rVV10 by our DFT code, on one shifted k-point, with the ions' part from the harmonic modes at Γ. One soft mode can dominate that part in a cell.", "known_error": "These weren't checked against measurements, and defect levels in a quenched cell's gap can inflate them. In 99 chalcogenide cells the electronic constant was a median 6% above that of a method in VASP, and the static one 9%. In this cell, the program warned that the k-points may be too few for this response.", "electronic_dielectric_constant": 8.57, "static_dielectric_constant": 15.2, "mean_born_charges_e": {"S": -1.12, "Si": 2.71, "Te": 0.67}}, "notes_on_the_results": {"remarks": ["One melt gave no relaxation. The relaxation stalled."]}, "run_times": ["r²SCAN+rVV10 relaxation, perturbation theory with a field and Allen–Feldman sums in our DFT code (100 atoms): 841 s on 16 vCPUs (AMD EPYC)."]}